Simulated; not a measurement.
{"formula": "GdSn2", "space_group": "Cmcm", "property": "relaxed structure and formation energy", "method": {"name": "r²SCAN", "program": "dft", "known_error": "On alloys and other crystals with few anions or none in our tests, it missed measured formation enthalpies by 0.05 eV per atom and volumes by 1.5% on average. Its competing phases and elements may have used one too. Put on one zero, their energies agreed within 0.13 meV per atom in nine of ten, but about one magnetic run in fifty ended in another state."}, "notes": ["A learned potential took the relaxation's first steps, and DFT finished it. No distortion of lower symmetry was looked for, except any that an order of spins or orbitals brings, so the crystal may be unstable against one.", "The values with spin–orbit coupling rest on a further run, with no atom moved and the spins started along c. All the others leave it out.", "The hull is built from a list of measured and predicted phases of these elements, in the same method. Most of those were relaxed by a learned potential and then loosely by DFT, which in a few left the potential's cell as it was.", "The states at the Fermi level are averaged over about 0.1 eV.", "A label such as Sn1 counts that element's sites, in the structure's order.", "The formation energy is relative to ferromagnetic hcp Gd and grey Sn.", "r²SCAN puts grey tin, the reference for Sn, about 0.1 eV per atom too far below white tin, the metal (against the real difference in Mehl et al., arXiv:2010.07168). So a metal's formation energy can be about 0.1 eV too high for each Sn atom, as our fit to measured intermetallics also finds, with a wide scatter. That changes its energy above the hull only where elemental Sn is a competing phase.", "r²SCAN can choose the wrong magnetic order in a metal."], "caution": "Some of these results are doubtful; see the notes after them.", "values": {"formation_energy_eV_per_atom": -0.615, "energy_above_hull_meV_per_atom": 0, "cohesive_energy_eV_per_atom": 4.13, "band_gap_eV": 0.0, "states_at_fermi_level_per_eV_per_atom": 0.38, "unenhanced_sommerfeld_coefficient_mJ_per_K2_per_mol_of_atoms": 0.89, "density_g_per_cm3": 8.15, "volume_Å3_per_atom": 26.8, "magnetic_order": "antiferromagnetic", "kind_of_order_is_decided_in_this_method": true, "net_moment_μB_per_formula_unit": 0.0, "formation_energy_with_spin_orbit_eV_per_atom": -0.618, "band_gap_with_spin_orbit_eV": 0.0, "states_at_fermi_level_with_spin_orbit_per_eV_per_atom": 0.39, "dimensions_of_bonding": 3, "is_polar": false, "nearest_neighbours_Å": {"Sn–Sn": 2.96, "Gd–Sn": 3.18}, "neighbours": {"Gd": "10 Sn (4 at 3.18, 4 at 3.32 and 2 at 3.48 Å)", "Sn1": "2 Sn at 2.96 Å and 6 Gd (4 at 3.18 and 2 at 3.48 Å)", "Sn2": "4 Sn at 3.11 Å and 4 Gd at 3.32 Å"}, "shortest_distances_of_other_pairs_Å": {"Gd–Gd": 4.0}, "lowest_mixture_of_other_formulas": [{"formula": "Gd5Sn11", "space_group": "Immm", "share_of_atoms": 0.889, "formation_energy_eV_per_atom": -0.576, "structure_is_by_analogy": true}, {"formula": "GdSn", "space_group": "Cmcm", "share_of_atoms": 0.111, "formation_energy_eV_per_atom": -0.815, "structure_is_by_analogy": true}], "energy_above_that_mixture_meV_per_atom": -13}, "structure": {"cell": {"a": 4.433, "b": 16.679, "c": 4.35}, "sites": [["Gd", "4c", 0, 0.1006, 0.25], ["Sn", "4c", 0, 0.4397, 0.25], ["Sn", "4c", 0, 0.7488, 0.25]], "relaxed_in": "r²SCAN", "before_relaxation": {"source": "a calculated one from the Materials Project", "space_group": "Cmcm", "cell": {"a": 4.45, "b": 16.682, "c": 4.337}, "sites": [["Gd", "4c", 0, 0.1003, 0.25], ["Sn", "4c", 0, 0.4395, 0.25], ["Sn", "4c", 0, 0.7471, 0.25]]}}, "notes_on_the_results": {"notes": ["Learned potentials relaxed some other structures of this formula and put them higher, and DFT didn't calculate them, so one may still be lower. The nearest is in space group Cmmm, and is estimated to lie about 20 meV per atom higher.", "The relaxed crystal is itself among the listed phases, one from the Materials Project, and the Materials Project or the COD lists a sample in its space group."]}, "run_times": {"relaxation_and_ground_state": ["r²SCAN single point, 9 runs (spin-polarised): from 10 s (6 atoms, 64 k-points) to 41 s (6 atoms, 512 k-points) on 4 vCPUs (AMD EPYC), summing to 3.1 min.", "r²SCAN single point, 7 runs (spin-polarised): from 9 s (12 atoms, 108 k-points, light settings) to 26 s (12 atoms, 288 k-points) on 16 vCPUs (AMD EPYC), summing to 1.9 min.", "r²SCAN relaxation, 4 runs (spin-polarised): from 17 s (6 atoms, 280 k-points, 6 steps) to 58 s (12 atoms, 288 k-points, 5 steps) on 16 vCPUs (AMD EPYC), summing to 2.0 min.", "r²SCAN single point with band energies (12 atoms, 288 k-points, bands at 370 k-points, spin-polarised): 78 s on 16 vCPUs (AMD EPYC).", "r²SCAN single point with density of states (12 atoms, 75 k-points, 600-point k-mesh for the density of states, spin-polarised): 32 s on 16 vCPUs (AMD EPYC).", "r²SCAN+SOC single point with density of states (12 atoms, 75 k-points, 600-point k-mesh for the density of states): 14 min on 16 vCPUs (AMD EPYC).", "Together these used 5.3 vCPU-hours."]}}